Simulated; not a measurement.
{"formula": "NiAu6Zn3", "space_group": "P2_1/m", "property": "orbital make-up of the electronic states", "method": {"name": "r²SCAN, with Löwdin's projections of the states", "program": "our DFT code", "known_error": "In our tests on 61 crystals, our DFT code and VASP agreed within 0.05 eV on a centre and 1 point on a share nine times in ten, but another choice of orbitals often changes a share by 10 to 60% of itself, and typically moves a centre by 0.1 eV, or by 0.3 for an early metal's d and 0.7 for a metal's p."}, "notes": ["Our DFT code projects the states on free atoms' orbitals, made orthogonal by Löwdin's method, and our own script averages over energy, so counts and shares are approximate.", "A shell's centre is the mean energy of the middle 80% of its filled states, over all its element's atoms, and its marks are the means around their 10% and 90% points. Its count includes its share of the bonds, so a formally empty shell has one too.", "In our tests against measurement (in arXiv:1505.05245 and arXiv:2007.11150), r²SCAN put the d states of Zn and Cd 1.6 to 3.2 eV too high.", "Energies are from the Fermi level, and states are counted down to −12 eV, or −17 for Zn 3d. A shell may have gaps between its marks, so its centre is a mean and needn't be a level. Weight in a distant band can pull a mark far out, and the centre too.", "Densities of states are of both spins, and are converged to about 5%, except beside narrow peaks and in dips. Those at the Fermi level are averaged over about 0.1 eV, so beside a steep edge they take in its tail.", "These states are calculated without spin–orbit coupling, which would split Au 5d."], "caution": "Some of these results are doubtful; see the notes after them.", "values": {"filled_shells": {"Ni 3d": {"electrons_per_atom": 9.0, "centre_eV": -1.03, "lower_mark_eV": -3.0, "upper_mark_eV": -0.4}, "Au 5d": {"electrons_per_atom": 9.8, "centre_eV": -4.84, "lower_mark_eV": -6.8, "upper_mark_eV": -3.0}, "Zn 3d": {"electrons_per_atom": 10.0, "centre_eV": -7.81, "lower_mark_eV": -8.2, "upper_mark_eV": -6.7}}, "states_at_the_fermi_level_per_eV_per_atom": 0.35, "mean_states_per_eV_per_atom_in_ranges_from_the_fermi_level": {"−1.5 to 0 eV": 0.78, "−0.3 to 0 eV": 0.44, "0 to 0.3 eV": 0.32, "0 to 1.5 eV": 0.29}, "shares_at_the_fermi_level_percent": {"Ni 3d": 31, "Au 5d": 13, "the rest": 55}, "states_at_the_fermi_level_per_eV_per_atom_of_its_element": {"Ni 3d": 1.1, "Au 5d": 0.077, "Zn 3d": 0.005}}, "structure": {"cell": {"a": 7.468, "b": 4.551, "c": 9.882, "beta": 110.79}, "sites": [["Ni", "2e", 0.1094, 0.25, 0.0718], ["Au", "2e", 0.1009, 0.25, 0.5768], ["Au", "2e", 0.2846, 0.25, 0.3605], ["Au", "2e", 0.5023, 0.25, 0.6624], ["Au", "2e", 0.5141, 0.25, 0.1707], ["Au", "2e", 0.7276, 0.25, 0.9793], ["Au", "2e", 0.9338, 0.25, 0.7927], ["Zn", "2e", 0.3169, 0.25, 0.8821], ["Zn", "2e", 0.7041, 0.25, 0.4748], ["Zn", "2e", 0.9053, 0.25, 0.2653]], "relaxed_in": "r²SCAN", "starting_structure": "a calculated one from the Alexandria database"}, "ground_state": {"method": "r²SCAN", "program": "our DFT code", "energy_above_hull_meV_per_atom": 54, "magnetic_order": "none"}, "notes_on_the_results": {"notes": ["Within 1.5 eV of the Fermi level the density of states, per eV and atom and averaged over about 0.1 eV, is highest (1.11) at −1.20 eV. It stays above half of that from −1.43 to −0.28 eV. Within 1.5 eV of the Fermi level it is lowest (0.24) at +1.40 eV.", "The rest of the states lies in shells that aren't named, such as most elements' outer s, or in no orbital, as between the atoms. At the Fermi level it is so large that the named shells are a poor description. Most metals' empty p shells aren't projected on, so their neighbours' counts and shares take in part of that weight."]}, "run_times": {"this_property": ["Our DFT code, r²SCAN single point with density of states (20 atoms, 160 k-points, 1,050-point k-mesh for the density of states): 3.0 min on 16 vCPUs (Intel Xeon)."]}}